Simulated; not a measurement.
{"formula": "SbP2O6", "space_group": "Cmcm", "property": "band gap", "method": {"name": "HSE06, without phonons or spin–orbit coupling, but for the values that name the coupling", "program": "dft", "known_error": "In our tests HSE06 closed several narrow gaps, of up to 0.3 eV, and an optical one of 0.75 eV. A zero can also be false where the real crystal has a lower symmetry."}, "notes": ["The calculation keeps the crystal's symmetry, so it could miss a gap that needs orbitals or charges to order, or atoms to pair."], "caution": "The crystal's structure or ground state is in some doubt; see the notes after the results.", "values": {"band_gap_eV": 0.0, "band_gap_with_spin_orbit_eV": 0.0}, "structure": {"cell": {"a": 11.105, "b": 8.945, "c": 5.031}, "sites": [["Sb", "4c", 0, 0.0867, 0.25], ["P", "8g", 0.1978, 0.413, 0.25], ["O", "8e", 0.3587, 0, 0], ["O", "8g", 0.1446, 0.2597, 0.25], ["O", "8g", 0.1689, 0.9242, 0.25]], "relaxed_in": "r²SCAN", "starting_structure": "a calculated one from the Alexandria database"}, "ground_state": {"method": "r²SCAN", "program": "dft", "energy_above_hull_meV_per_atom": 95, "band_gap_eV": 0.0, "band_gap_with_spin_orbit_eV": 0.0, "magnetic_order": "none"}, "notes_on_the_results": {"notes": ["The valence and conduction bands overlap, by at least 0.09 eV.", "When HSE06 is made self-consistent with spin–orbit coupling, any gap is still under 0.05 eV.", "The remaining notes are on the crystal's structure and ground state.", "The ground state's bands, in r²SCAN, touch or overlap only slightly, and that functional can close a real gap."]}, "run_times": {"this_property": ["HSE06 single point with band energies (18 atoms, 54 k-points, bands at 6 k-points): 24 s on 16 vCPUs (AMD EPYC).", "HSE06+SOC single point with band energies (18 atoms, 54 k-points, bands at 3 k-points): 98 s on 32 vCPUs (AMD EPYC).", "Together these used 59 vCPU-minutes."]}}